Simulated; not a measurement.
{"formula": "YTa7O19", "space_group": "P-6c2", "property": "thermal expansion", "method": {"name": "the quasi-harmonic approximation to first order (Grüneisen's relation), by finite displacements in r²SCAN", "program": "The DFT code for the forces and stresses, with our own scripts for the phonons and their sums", "known_error": "In our test of r²SCAN on 31 insulators without moments, mostly simple and all bonded in three dimensions, the mean coefficient near 300 K was typically 9% from the measured one, and nine in ten were within 20%, while the seven whose axes were compared, all uniaxial, were typically 1 × 10⁻⁶/K off along an axis and 4 at worst, which a crystal that expands more may exceed."}, "notes": ["The phonons are frozen waves at 2 special wavevectors, in supercells of up to 108 atoms, with the crystal pulled and pushed by up to 0.8%.", "The modes and the stiffness are kept as at 0 K, so above 300 K a real crystal's coefficient usually rises further than these do.", "The full quasi-harmonic approximation, which lets the crystal soften as it swells, tends to overshoot in insulators. Here the full approximation takes each frequency as a straight line in the strain. In our test on seven cubic crystals, a fifth to a third of its rise over the first-order value came from that simplification.", "The listed modes are at the volume of 0 K, and their Grüneisen parameters are for pressure from all sides. A single mode's is less sure than a group's, above all at a low frequency.", "Left out are defects, melting and other changes of phase, and any anharmonicity beyond the modes' shift with strain.", "A mean coefficient is over the directions, and at one temperature unless a range is named. The bulk moduli are Reuss's bound. Those at 0 and 300 K are the static lattice's at those temperatures' volumes, so they have only the softening that comes from swelling. The modes are grouped by frequency, and their Grüneisen parameters are weighted by heat capacity. Those, the thermal pressures and any compliances are at the volume of 0 K with zero-point motion, and the mean coefficient is the thermal pressure over three times the modulus there.", "The values leave out spin–orbit coupling.", "The remaining notes are on the crystal's structure and ground state.", "In a wide-gap oxide of Ti, V, Nb, Ta, Mo or W, the gap in r²SCAN is typically 0 to 15% below the measured edge of absorption, by our tests.", "With spin–orbit coupling a gap in r²SCAN is usually too narrow, so it needn't be nearer the real one than the gap without."], "caution": "The crystal's structure or ground state is in some doubt; see the notes after the results.", "values": {"mean_linear_expansion_at_300_K_1e-6_per_K": 5.8, "expansion_by_axis_at_300_K_1e-6_per_K": {"a": 8.4, "b": 8.4, "c": 0.6}, "thermal_pressure_by_axis_at_300_K_MPa_per_K": {"a": 4.3, "b": 4.3, "c": 1.9}, "compliances_at_0_K_per_TPa": {"S11 + S12": 2.18, "S13": -0.56, "S33": 2.88}, "mean_linear_expansion_by_temperature_1e-6_per_K": {"100 K": 3.2, "200 K": 4.8, "300 K": 5.8, "400 K": 6.4, "500 K": 6.8, "700 K": 7.1, "1000 K": 7.3, "1300 K": 7.4}, "mean_linear_expansion_from_300_to_1000_K_1e-6_per_K": 6.9, "fully_quasi_harmonic_expansion_at_300_K_1e-6_per_K": 6.3, "mean_gruneisen_parameter_at_300_K": 1.38, "mean_frequency_by_third_of_the_modes_cm-1": {"lowest": 144, "middle": 322, "highest": 660}, "gruneisen_parameter_by_third_of_the_modes": {"lowest": 1.8, "middle": 0.8, "highest": 1.6}, "part_of_mean_expansion_by_third_of_the_modes_1e-6_per_K": {"lowest": 3.2, "middle": 1.3, "highest": 1.4}, "thermal_pressure_at_300_K_MPa_per_K": 3.5, "zero_point_swelling_percent_of_volume": 0.55, "volume_at_300_K_Å3_per_atom": 12.42, "density_at_300_K_g_per_cm3": 8.21, "static_bulk_modulus_GPa": 202, "bulk_modulus_at_0_K_GPa": 199, "bulk_modulus_at_300_K_GPa": 197, "heat_capacity_at_constant_pressure_at_300_K_J_per_K_mol_atoms": 18.8, "specific_heat_at_300_K_J_per_g_K": 0.306, "calculated_wavevectors": [{"at": "A", "percent_of_zone": 25.0, "modes_as_cm-1_and_gruneisen_parameter": [[25, 0.1], [25, 0.1], [25, 0.1], [25, 0.1], [55, 1.2], [55, 1.2], [56, -0.4], [56, -0.4], [56, -0.4], [56, -0.4], [84, 8.3], [84, 8.3], [89, 1.0], [89, 1.0], [89, 1.0], [89, 1.0], [115, 1.1], [115, 1.1], [115, 1.1], [115, 1.1], [145, 0.2], [145, 0.2], [158, 1.1], [158, 1.1], [159, 1.9], [159, 1.9], [159, 1.9], [159, 1.9], [166, 2.5], [166, 2.5], [166, 2.5], [166, 2.5], [167, 0.9], [167, 0.9], [173, 0.91], [173, 0.91], [173, 0.91], [173, 0.91], [188, 0.05], [188, 0.05], [188, 0.05], [188, 0.05], [189, -1.87], [189, -1.87], [206, -0.7], [206, -0.7], [206, -0.7], [206, -0.7], [207, -0.31], [207, -0.31], [217, 0.88], [217, 0.88], [225, 0.75], [225, 0.75], [234, 1.27], [234, 1.27], [236, 0.07], [236, 0.07], [236, 0.07], [236, 0.07], [242, 0.7], [242, 0.7], [264, 0.94], [264, 0.94], [264, 0.94], [264, 0.94], [284, 1.3], [284, 1.3], [284, 1.3], [284, 1.3], [292, 0.22], [292, 0.22], [304, 0.76], [304, 0.76], [304, 0.76], [304, 0.76], [314, 1.35], [314, 1.35], [319, 0.8], [319, 0.8], [319, 0.8], [319, 0.8], [325, 1.17], [325, 1.17], [341, 0.62], [341, 0.62], [341, 0.62], [341, 0.62], [350, 0.28], [350, 0.28], [354, 1.04], [354, 1.04], [354, 1.04], [354, 1.04], [380, 1.32], [380, 1.32], [380, 1.32], [380, 1.32], [388, 0.55], [388, 0.55], [403, 1.43], [403, 1.43], [403, 1.43], [403, 1.43], [412, 0.51], [412, 0.51], [429, 0.18], [429, 0.18], [465, 0.78], [465, 0.78], [473, 0.27], [473, 0.27], [475, 2.55], [475, 2.55], [475, 2.55], [475, 2.55], [483, 0.63], [483, 0.63], [497, 2.31], [497, 2.31], [497, 2.31], [497, 2.31], [539, 2.29], [539, 2.29], [539, 2.29], [539, 2.29], [567, 1.02], [567, 1.02], [611, 1.76], [611, 1.76], [611, 1.76], [611, 1.76], [626, 1.86], [626, 1.86], [632, 1.82], [632, 1.82], [654, 1.61], [654, 1.61], [654, 1.61], [654, 1.61], [679, 1.53], [679, 1.53], [679, 1.53], [679, 1.53], [704, 1.68], [704, 1.68], [704, 1.68], [704, 1.68], [762, 1.38], [762, 1.38], [848, 1.33], [848, 1.33], [881, 1.04], [881, 1.04], [881, 1.04], [881, 1.04], [920, 1.0], [920, 1.0], [920, 1.0], [920, 1.0], [986, 0.96], [986, 0.96]]}, {"at": "L", "percent_of_zone": 75.0, "modes_as_cm-1_and_gruneisen_parameter": [[43, 17.0], [43, 17.0], [54, 11.0], [54, 11.0], [71, 3.4], [71, 3.4], [77, 1.5], [77, 1.5], [87, 1.4], [87, 1.4], [90, 3.4], [90, 3.4], [92, 2.3], [92, 2.3], [100, 3.5], [100, 3.5], [108, 2.0], [108, 2.0], [122, 0.5], [122, 0.5], [125, 1.6], [125, 1.6], [133, 0.0], [133, 0.0], [140, 0.3], [140, 0.3], [156, -0.1], [156, -0.1], [160, -0.3], [160, -0.3], [162, 0.1], [162, 0.1], [169, 0.5], [169, 0.5], [171, 0.98], [171, 0.98], [176, 0.3], [176, 0.3], [185, 0.68], [185, 0.68], [189, 1.52], [189, 1.52], [201, 0.12], [201, 0.12], [203, 0.78], [203, 0.78], [216, -0.14], [216, -0.14], [223, 0.51], [223, 0.51], [226, 0.47], [226, 0.47], [232, 0.25], [232, 0.25], [234, 0.02], [234, 0.02], [235, 0.37], [235, 0.37], [247, 0.46], [247, 0.46], [252, 0.07], [252, 0.07], [259, 0.99], [259, 0.99], [269, 1.3], [269, 1.3], [273, 0.41], [273, 0.41], [278, 1.0], [278, 1.0], [282, 1.69], [282, 1.69], [288, 0.97], [288, 0.97], [294, 0.7], [294, 0.7], [297, 1.11], [297, 1.11], [310, 0.82], [310, 0.82], [313, 0.56], [313, 0.56], [317, 0.49], [317, 0.49], [321, 0.73], [321, 0.73], [326, 1.07], [326, 1.07], [337, 1.21], [337, 1.21], [358, 0.54], [358, 0.54], [365, 0.98], [365, 0.98], [370, 1.52], [370, 1.52], [374, 0.74], [374, 0.74], [398, 1.24], [398, 1.24], [401, 0.84], [401, 0.84], [408, 0.84], [408, 0.84], [415, 1.38], [415, 1.38], [441, 0.32], [441, 0.32], [449, 1.1], [449, 1.1], [458, 1.0], [458, 1.0], [483, 1.33], [483, 1.33], [488, 0.91], [488, 0.91], [502, 2.23], [502, 2.23], [527, 2.27], [527, 2.27], [535, 2.05], [535, 2.05], [560, 2.04], [560, 2.04], [563, 1.32], [563, 1.32], [592, 1.81], [592, 1.81], [604, 1.76], [604, 1.76], [613, 1.78], [613, 1.78], [626, 1.69], [626, 1.69], [648, 1.55], [648, 1.55], [654, 1.62], [654, 1.62], [669, 1.61], [669, 1.61], [672, 1.61], [672, 1.61], [702, 1.63], [702, 1.63], [721, 1.48], [721, 1.48], [729, 1.55], [729, 1.55], [773, 1.28], [773, 1.28], [824, 1.26], [824, 1.26], [852, 1.04], [852, 1.04], [876, 1.14], [876, 1.14], [889, 0.98], [889, 0.98], [908, 0.99], [908, 0.99], [938, 0.96], [938, 0.96]]}]}, "structure": {"cell": {"a": 6.211, "c": 19.904}, "sites": [["Y", "2a", 0, 0, 0], ["Ta", "2c", "1/3", "2/3", 0], ["Ta", "12l", 0.0268, 0.3334, 0.1557], ["O", "4g", 0, 0, 0.1312], ["O", "4h", "1/3", "2/3", 0.1663], ["O", "6k", 0.0447, 0.2899, 0.25], ["O", "12l", 0.0965, 0.378, 0.0559], ["O", "12l", 0.4205, 0.087, 0.6533]], "relaxed_in": "r²SCAN", "starting_structure": "a calculated one from the Materials Project"}, "ground_state": {"method": "r²SCAN", "program": "dft", "energy_above_hull_meV_per_atom": 0, "magnetic_order": "none"}, "notes_on_the_results": {"notes": ["As a check, a set that samples the zone more coarsely (one special wavevector, in a supercell of 108 atoms) gives a mean coefficient of 6.3 × 10⁻⁶/K and a mean Grüneisen parameter of 1.50, both at 300 K. Along an axis the two sets' coefficients differ by up to 0.7 × 10⁻⁶/K. Both sets were chosen by the learned potentials PET-OMAD and PET-MAD, which give 6.2 and 6.8 × 10⁻⁶/K for the mean coefficient at 300 K, on structures that the potentials relaxed and DFT didn't.", "In the coarser set of wavevectors, the Grüneisen parameters of the groups of modes differ by up to 0.29, and their mean frequencies by up to 1%.", "Modes with a negative Grüneisen parameter cancel 2% of what the rest adds to the mean coefficient. In the coarser set that share is 1%.", "In DFT the crystal has no imaginary mode at the wavevectors that were calculated for these numbers, near the volume that zero-point motion gives it. It is stable throughout the zone in the learned potentials PET-OMAD, PET-MAD and PET-OMat, on structures that the potentials relaxed and DFT didn't.", "A separate calculation of its harmonic spectrum, by frozen waves, found no imaginary mode at its own wavevectors.", "The remaining notes are on the crystal's structure and ground state.", "The ground state's band edges weren't searched for again with spin–orbit coupling, so its gap with that may be too wide."]}, "run_times": {"this_property": ["The learned potential PET-OMAD, relaxation, and quasi-harmonic phonons in supercells (54-atom unit cell): 7.9 min on 16 vCPUs (AMD EPYC).", "The learned potential PET-MAD, relaxation, and quasi-harmonic phonons in supercells (54-atom unit cell): 12 min on 16 vCPUs (AMD EPYC).", "The learned potential PET-OMat, relaxation, and quasi-harmonic phonons in supercells (54-atom unit cell): 10 min on 16 vCPUs (AMD EPYC).", "r²SCAN single point, 256 runs: from 10 s (54 atoms, 50 k-points) to 3.6 min (108 atoms, 16 k-points) on 16 vCPUs, summing to 3.1 h.", "Together these used 57 vCPU-hours."]}}